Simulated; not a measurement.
{"material": "amorphous Al₀.₉Ga₀.₁O₁.₀₉N₀.₂₇ on GaN", "family": "amorphous insulators on GaN and silicon carbide", "design": {"channel": "GaN", "host": "Al", "guest": "Ga", "share": 0.1, "nitrogen": 0.2}, "what": "one periodic stack of amorphous Al₀.₉Ga₀.₁O₁.₀₉N₀.₂₇ and GaN(0001), with two interfaces", "formula": "Al51Ga126H18N137O69", "method": "Quenched from the melt with the learned potential PET-MAD, and partly relaxed in r²SCAN with the channel's inner planes held. The barriers use this stack's line-up, HSE06 edges for the channel, and dielectric-dependent PBE0 edges for the vibrating glass. The channel is two mirrored halves, whose backs are capped with hydrogen and face each other across a gap.", "check_against_measurements": {"summary": "Barriers for holes were compared with 18 photoemission values from three groups, mostly of simple oxides on GaN. A change of insulator within one group's values was 0.63 eV off, against 1.03 eV for predicting no change, but among the metal oxides alone it was hardly better than predicting no change. Barriers for electrons failed the same check (1.6 eV off, no better than no change), and oxynitrides, the interface's own dipole and the other properties are unchecked.", "properties": {"barrier for holes": {"bar": "missed, with an error in a change of 0.63 eV, where 0.5 was allowed and predicting no change gives 1.03", "least_change_taken_as_resolved": "0.65 eV"}}, "failed": {"barrier for electrons": "an error in a change of 1.63 eV, against a bar of 0.50 and 1.60 for predicting no change"}}, "known_limit": "Against 12 measured cases on GaN and SiC, ten of this method's conduction edges were within about 0.8 eV, as often high as low. MgO's was about 3 eV too low, and that of an oxide of Al and Ti 1.5 eV too high. So a change in the barrier for electrons between insulators was no better than predicting none.", "caveats": ["By our own rule, a cell is partly crystallised if its cations' strongest Bragg peak is over half a perfect crystal's. Glassy ones have 0.15 to 0.4 of it, and some lie between.", "The hybrid's gaps of these glasses can miss those of real films by about 2 eV either way. Silica's is 9.9 eV against a measured 8.9 (Afanas'ev and Stesmans, 2000), and MgO's barriers on GaN are 2.3 eV for holes and 0.1 for electrons, against a measured 1.2 and 2.8 (Supardan and colleagues, 2019)."], "against_photoemission": "This very pair wasn't compared. In the check's Al₂O₃ on GaN, the insulator's conduction edge over the channel's valence edge is 0.13 eV above the median of 3 series of measurements (whose values span 0.8 eV), and the barrier for holes is within 0.1 eV of the median of 2 series of measurements (whose values span 0.8 eV). Nitrogen moves the valence edge, and this design may miss by another amount.", "quench_ps": 13.8, "partly_crystallised": false, "strongest_bragg_peak_of_the_cations": 0.144, "barriers_ev": {"electrons": 1.776, "holes": 0.819}, "r2scan_gap_at_one_k_point_ev": 1.404, "largest_force_left_ev_angstrom": 0.58, "structure_from_learned_potential": {"lattice_angstrom": [[9.567, 5.524, 0.0], [-9.567, 5.524, 0.0], [0.0, 0.0, 47.847]], "sites_fractional": [["Ga", 0.0086, 0.5023, 0.5912], ["Ga", 0.1662, 0.8349, 0.5831], ["Ga", 0.9979, 0.0002, 0.5856], ["Ga", 0.1632, 0.3303, 0.5865], ["Ga", 0.3359, 0.6732, 0.5838], ["Ga", 0.329, 0.1638, 0.5858], ["Ga", 0.493, 0.4983, 0.5851], ["Ga", 0.6702, 0.8372, 0.5833], ["Ga", 0.5017, 0.0042, 0.5848], ["Ga", 0.6637, 0.3388, 0.591], ["Ga", 0.8336, 0.6673, 0.5839], ["Ga", 0.8323, 0.1651, 0.59], ["N", 0.165, 0.6658, 0.5721], ["N", 0.3346, 0.9992, 0.5715], ["N", 0.1642, 0.1675, 0.5721], ["N", 0.3276, 0.4999, 0.5731], ["N", 0.5052, 0.8393, 0.5716], ["N", 0.5009, 0.3351, 0.5737], ["N", 0.6636, 0.6649, 0.5722], ["N", 0.8341, 0.0038, 0.572], ["N", 0.6697, 0.1756, 0.5753], ["N", 0.8355, 0.4976, 0.5763], ["N", 0.9982, 0.8343, 0.5713], ["N", 0.9971, 0.3325, 0.575], ["Ga", 0.1652, 0.6654, 0.5319], ["Ga", 0.3337, 0.0001, 0.5313], ["Ga", 0.1664, 0.1669, 0.5319], ["Ga", 0.332, 0.4993, 0.5319], ["Ga", 0.5008, 0.8346, 0.5312], ["Ga", 0.5011, 0.3332, 0.5326], ["Ga", 0.6662, 0.6663, 0.5315], ["Ga", 0.8342, 0.0017, 0.5318], ["Ga", 0.6685, 0.1691, 0.5334], ["Ga", 0.8338, 0.498, 0.5335], ["Ga", 0.9998, 0.8341, 0.5312], ["Ga", 0.9991, 0.3332, 0.5335], ["N", 0.0, 0.5, 0.5187], ["N", 0.1667, 0.8333, 0.5187], ["N", 0.0, 0.0, 0.5187], ["N", 0.1667, 0.3333, 0.5187], ["N", 0.3333, 0.6667, 0.5187], ["N", 0.3333, 0.1667, 0.5187], ["N", 0.5, 0.5, 0.5187], ["N", 0.6667, 0.8333, 0.5187], ["N", 0.5, 0.0, 0.5187], ["N", 0.6667, 0.3333, 0.5187], ["N", 0.8333, 0.6667, 0.5187], ["N", 0.8333, 0.1667, 0.5187], ["Ga", 0.0, 0.5, 0.4778], ["Ga", 0.1667, 0.8333, 0.4778], ["Ga", 0.0, 0.0, 0.4778], ["Ga", 0.1667, 0.3333, 0.4778], ["Ga", 0.3333, 0.6667, 0.4778], ["Ga", 0.3333, 0.1667, 0.4778], ["Ga", 0.5, 0.5, 0.4778], ["Ga", 0.6667, 0.8333, 0.4778], ["Ga", 0.5, 0.0, 0.4778], ["Ga", 0.6667, 0.3333, 0.4778], ["Ga", 0.8333, 0.6667, 0.4778], ["Ga", 0.8333, 0.1667, 0.4778], ["N", 0.1667, 0.6667, 0.4645], ["N", 0.3333, 1.0, 0.4645], ["N", 0.1667, 0.1667, 0.4645], ["N", 0.3333, 0.5, 0.4645], ["N", 0.5, 0.8333, 0.4645], ["N", 0.5, 0.3333, 0.4645], ["N", 0.6667, 0.6667, 0.4645], ["N", 0.8333, 1.0, 0.4645], ["N", 0.6667, 0.1667, 0.4645], ["N", 0.8333, 0.5, 0.4645], ["N", 0.0, 0.8333, 0.4645], ["N", 1.0, 0.3333, 0.4645], ["Ga", 0.1667, 0.6667, 0.4236], ["Ga", 0.3333, 1.0, 0.4236], ["Ga", 0.1667, 0.1667, 0.4236], ["Ga", 0.3333, 0.5, 0.4236], ["Ga", 0.5, 0.8333, 0.4236], ["Ga", 0.5, 0.3333, 0.4236], ["Ga", 0.6667, 0.6667, 0.4236], ["Ga", 0.8333, 1.0, 0.4236], ["Ga", 0.6667, 0.1667, 0.4236], ["Ga", 0.8333, 0.5, 0.4236], ["Ga", 0.0, 0.8333, 0.4236], ["Ga", 1.0, 0.3333, 0.4236], ["N", 0.0, 0.5, 0.4102], ["N", 0.1667, 0.8333, 0.4102], ["N", 0.0, 0.0, 0.4102], ["N", 0.1667, 0.3333, 0.4102], ["N", 0.3333, 0.6667, 0.4102], ["N", 0.3333, 0.1667, 0.4102], ["N", 0.5, 0.5, 0.4102], ["N", 0.6667, 0.8333, 0.4102], ["N", 0.5, 0.0, 0.4102], ["N", 0.6667, 0.3333, 0.4102], ["N", 0.8333, 0.6667, 0.4102], ["N", 0.8333, 0.1667, 0.4102], ["Ga", 0.0, 0.5, 0.3693], ["Ga", 0.1667, 0.8333, 0.3693], ["Ga", 0.0, 0.0, 0.3693], ["Ga", 0.1667, 0.3333, 0.3693], ["Ga", 0.3333, 0.6667, 0.3693], ["Ga", 0.3333, 0.1667, 0.3693], ["Ga", 0.5, 0.5, 0.3693], ["Ga", 0.6667, 0.8333, 0.3693], ["Ga", 0.5, 0.0, 0.3693], ["Ga", 0.6667, 0.3333, 0.3693], ["Ga", 0.8333, 0.6667, 0.3693], ["Ga", 0.8333, 0.1667, 0.3693], ["N", 0.1667, 0.6667, 0.3559], ["N", 0.3333, 1.0, 0.3559], ["N", 0.1667, 0.1667, 0.3559], ["N", 0.3333, 0.5, 0.3559], ["N", 0.5, 0.8333, 0.3559], ["N", 0.5, 0.3333, 0.3559], ["N", 0.6667, 0.6667, 0.3559], ["N", 0.8333, 1.0, 0.3559], ["N", 0.6667, 0.1667, 0.3559], ["N", 0.8333, 0.5, 0.3559], ["N", 0.0, 0.8333, 0.3559], ["N", 1.0, 0.3333, 0.3559], ["H", 0.3333, 1.0, 0.3346], ["H", 0.1667, 0.1667, 0.3346], ["H", 0.3333, 0.5, 0.3346], ["H", 0.5, 0.8333, 0.3346], ["H", 0.6667, 0.6667, 0.3346], ["H", 0.6667, 0.1667, 0.3346], ["H", 0.8333, 0.5, 0.3346], ["H", 0.0, 0.8333, 0.3346], ["H", 1.0, 0.3333, 0.3346], ["Ga", 0.0052, 0.5035, 0.9997], ["Ga", 0.172, 0.8348, 0.0005], ["Ga", 0.0071, 0.0021, 0.0025], ["Ga", 0.1793, 0.3378, 0.0029], ["Ga", 0.3371, 0.6626, 0.9999], ["Ga", 0.3433, 0.173, 0.9994], ["Ga", 0.516, 0.5145, 0.998], ["Ga", 0.6748, 0.8392, 0.0014], ["Ga", 0.5069, 0.0011, 0.9963], ["Ga", 0.6745, 0.3356, 0.0002], ["Ga", 0.8422, 0.6758, 0.9999], ["Ga", 0.8458, 0.1723, 0.0007], ["N", 0.1725, 0.6674, 0.0131], ["N", 0.3424, 0.0044, 0.0116], ["N", 0.1764, 0.1677, 0.0144], ["N", 0.345, 0.5037, 0.0141], ["N", 0.5024, 0.8343, 0.0119], ["N", 0.5092, 0.3411, 0.0121], ["N", 0.6791, 0.6759, 0.0146], ["N", 0.8416, 0.0054, 0.0147], ["N", 0.6727, 0.1666, 0.0129], ["N", 0.8392, 0.5055, 0.0122], ["N", 0.0074, 0.8364, 0.0146], ["N", 0.0104, 0.3406, 0.0138], ["Ga", 0.1674, 0.6665, 0.0541], ["Ga", 0.3351, 0.001, 0.0534], ["Ga", 0.1683, 0.1664, 0.055], ["Ga", 0.3357, 0.5012, 0.0545], ["Ga", 0.5, 0.8339, 0.0536], ["Ga", 0.5011, 0.335, 0.0536], ["Ga", 0.668, 0.6674, 0.0546], ["Ga", 0.8342, 0.0007, 0.0549], ["Ga", 0.6668, 0.1658, 0.0538], ["Ga", 0.834, 0.501, 0.054], ["Ga", 0.0004, 0.8332, 0.0549], ["Ga", 0.001, 0.3343, 0.0546], ["N", 0.0, 0.5, 0.0677], ["N", 0.1667, 0.8333, 0.0677], ["N", 0.0, 0.0, 0.0677], ["N", 0.1667, 0.3333, 0.0677], ["N", 0.3333, 0.6667, 0.0677], ["N", 0.3333, 0.1667, 0.0677], ["N", 0.5, 0.5, 0.0677], ["N", 0.6667, 0.8333, 0.0677], ["N", 0.5, 0.0, 0.0677], ["N", 0.6667, 0.3333, 0.0677], ["N", 0.8333, 0.6667, 0.0677], ["N", 0.8333, 0.1667, 0.0677], ["Ga", 0.0, 0.5, 0.1086], ["Ga", 0.1667, 0.8333, 0.1086], ["Ga", 0.0, 0.0, 0.1086], ["Ga", 0.1667, 0.3333, 0.1086], ["Ga", 0.3333, 0.6667, 0.1086], ["Ga", 0.3333, 0.1667, 0.1086], ["Ga", 0.5, 0.5, 0.1086], ["Ga", 0.6667, 0.8333, 0.1086], ["Ga", 0.5, 0.0, 0.1086], ["Ga", 0.6667, 0.3333, 0.1086], ["Ga", 0.8333, 0.6667, 0.1086], ["Ga", 0.8333, 0.1667, 0.1086], ["N", 0.1667, 0.6667, 0.1219], ["N", 0.3333, 1.0, 0.1219], ["N", 0.1667, 0.1667, 0.1219], ["N", 0.3333, 0.5, 0.1219], ["N", 0.5, 0.8333, 0.1219], ["N", 0.5, 0.3333, 0.1219], ["N", 0.6667, 0.6667, 0.1219], ["N", 0.8333, 1.0, 0.1219], ["N", 0.6667, 0.1667, 0.1219], ["N", 0.8333, 0.5, 0.1219], ["N", 0.0, 0.8333, 0.1219], ["N", 1.0, 0.3333, 0.1219], ["Ga", 0.1667, 0.6667, 0.1628], ["Ga", 0.3333, 1.0, 0.1628], ["Ga", 0.1667, 0.1667, 0.1628], ["Ga", 0.3333, 0.5, 0.1628], ["Ga", 0.5, 0.8333, 0.1628], ["Ga", 0.5, 0.3333, 0.1628], ["Ga", 0.6667, 0.6667, 0.1628], ["Ga", 0.8333, 1.0, 0.1628], ["Ga", 0.6667, 0.1667, 0.1628], ["Ga", 0.8333, 0.5, 0.1628], ["Ga", 0.0, 0.8333, 0.1628], ["Ga", 1.0, 0.3333, 0.1628], ["N", 0.0, 0.5, 0.1762], ["N", 0.1667, 0.8333, 0.1762], ["N", 0.0, 0.0, 0.1762], ["N", 0.1667, 0.3333, 0.1762], ["N", 0.3333, 0.6667, 0.1762], ["N", 0.3333, 0.1667, 0.1762], ["N", 0.5, 0.5, 0.1762], ["N", 0.6667, 0.8333, 0.1762], ["N", 0.5, 0.0, 0.1762], ["N", 0.6667, 0.3333, 0.1762], ["N", 0.8333, 0.6667, 0.1762], ["N", 0.8333, 0.1667, 0.1762], ["Ga", 0.0, 0.5, 0.2171], ["Ga", 0.1667, 0.8333, 0.2171], ["Ga", 0.0, 0.0, 0.2171], ["Ga", 0.1667, 0.3333, 0.2171], ["Ga", 0.3333, 0.6667, 0.2171], ["Ga", 0.3333, 0.1667, 0.2171], ["Ga", 0.5, 0.5, 0.2171], ["Ga", 0.6667, 0.8333, 0.2171], ["Ga", 0.5, 0.0, 0.2171], ["Ga", 0.6667, 0.3333, 0.2171], ["Ga", 0.8333, 0.6667, 0.2171], ["Ga", 0.8333, 0.1667, 0.2171], ["N", 0.1667, 0.6667, 0.2305], ["N", 0.3333, 1.0, 0.2305], ["N", 0.1667, 0.1667, 0.2305], ["N", 0.3333, 0.5, 0.2305], ["N", 0.5, 0.8333, 0.2305], ["N", 0.5, 0.3333, 0.2305], ["N", 0.6667, 0.6667, 0.2305], ["N", 0.8333, 1.0, 0.2305], ["N", 0.6667, 0.1667, 0.2305], ["N", 0.8333, 0.5, 0.2305], ["N", 0.0, 0.8333, 0.2305], ["N", 1.0, 0.3333, 0.2305], ["H", 0.3333, 1.0, 0.2518], ["H", 0.1667, 0.1667, 0.2518], ["H", 0.3333, 0.5, 0.2518], ["H", 0.5, 0.8333, 0.2518], ["H", 0.6667, 0.6667, 0.2518], ["H", 0.6667, 0.1667, 0.2518], ["H", 0.8333, 0.5, 0.2518], ["H", 0.0, 0.8333, 0.2518], ["H", 1.0, 0.3333, 0.2518], ["O", 0.531, 0.2275, 0.9086], ["O", 0.7866, 0.936, 0.7643], ["Al", 0.8335, 0.5671, 0.857], ["N", 0.995, 0.991, 0.6255], ["O", 0.8301, 0.299, 0.7216], ["O", 0.4418, 0.1172, 0.6738], ["Al", 0.1646, 0.1465, 0.6373], ["Al", 0.439, 0.5224, 0.7829], ["Al", 0.9869, 0.4589, 0.8117], ["O", 0.3795, 0.1984, 0.9585], ["O", 0.1443, 0.5407, 0.8295], ["O", 0.7674, 0.4451, 0.768], ["O", 0.7668, 0.7374, 0.7215], ["Al", 0.1879, 0.0415, 0.7368], ["Ga", 0.1115, 0.7622, 0.8918], ["O", 0.9906, 0.4917, 0.9594], ["Ga", 0.1901, 0.7022, 0.6394], ["Al", 0.1558, 0.6044, 0.9417], ["O", 0.4819, 0.7446, 0.9223], ["Al", 0.6964, 0.009, 0.7782], ["N", 0.294, 0.5417, 0.6702], ["N", 0.8098, 0.2776, 0.908], ["Al", 0.3921, 0.7121, 0.6893], ["O", 0.0052, 0.4893, 0.7752], ["N", 0.5253, 0.012, 0.9549], ["Al", 0.8671, 0.3581, 0.755], ["N", 0.0368, 0.8699, 0.9093], ["O", 0.2367, 0.7571, 0.9192], ["Al", 0.4799, 0.8671, 0.6418], ["O", 0.6723, 0.2712, 0.8223], ["Al", 0.1494, 0.9142, 0.7854], ["O", 0.5081, 0.2042, 0.7666], ["O", 0.5216, 0.715, 0.7148], ["Ga", 0.6647, 0.5467, 0.7221], ["Ga", 0.9271, 0.6171, 0.7844], ["O", 0.3512, 0.3284, 0.7834], ["Al", 0.6039, 0.4206, 0.6664], ["O", 0.682, 0.8377, 0.6234], ["Al", 0.4261, 0.4999, 0.6596], ["N", 0.8695, 0.1797, 0.9607], ["Al", 0.317, 0.0258, 0.8523], ["N", 0.6524, 0.3993, 0.7016], ["Al", 0.7108, 0.0231, 0.9465], ["O", 0.1675, 0.3101, 0.6272], ["Al", 0.5261, 0.1837, 0.9447], ["O", 0.1353, 0.4812, 0.9156], ["Al", 0.8749, 0.8636, 0.7483], ["N", 0.3139, 0.1426, 0.6237], ["O", 0.3024, 0.4949, 0.8633], ["Al", 0.439, 0.6409, 0.8436], ["Al", 0.4464, 0.7588, 0.7437], ["O", 0.6193, 0.3288, 0.6337], ["O", 0.0107, 0.971, 0.7244], ["N", 0.1961, 0.8296, 0.8573], ["O", 0.8291, 0.132, 0.6274], ["O", 0.5225, 0.0802, 0.7189], ["Al", 0.8759, 0.8312, 0.8872], ["O", 0.6868, 0.3136, 0.961], ["Ga", 0.056, 0.8615, 0.8387], ["Al", 0.5463, 0.9301, 0.8442], ["Al", 0.6717, 0.775, 0.6915], ["O", 0.5, 0.5367, 0.6232], ["Al", 0.4184, 0.8671, 0.9269], ["O", 0.1614, 0.264, 0.8231], ["O", 0.7227, 0.7549, 0.9093], ["N", 0.0375, 0.307, 0.8752], ["Al", 0.2184, 0.7246, 0.8294], ["O", 0.969, 0.5674, 0.8819], ["Al", 0.6235, 0.1486, 0.8877], ["Al", 0.1296, 0.3734, 0.8419], ["Al", 0.8835, 0.1361, 0.8857], ["O", 0.1383, 0.8084, 0.9633], ["Al", 0.21, 0.1787, 0.8012], ["Al", 0.0058, 0.9526, 0.6877], ["Al", 0.4517, 0.0297, 0.7529], ["O", 0.1283, 0.8088, 0.6212], ["O", 0.5239, 0.9251, 0.763], ["N", 0.3889, 0.4266, 0.9143], ["Al", 0.6668, 0.6751, 0.6347], ["O", 0.3004, 0.6184, 0.9611], ["O", 0.2711, 0.9541, 0.7572], ["Al", 0.3658, 0.9512, 0.6957], ["O", 0.8884, 0.5399, 0.8221], ["Al", 0.7049, 0.7228, 0.9469], ["Al", 0.2942, 0.2786, 0.9396], ["Al", 0.0283, 0.1665, 0.9492], ["Al", 0.6634, 0.2497, 0.7115], ["Al", 0.7615, 0.182, 0.8289], ["O", 0.955, 0.7859, 0.7708], ["N", 0.6201, 0.6064, 0.6703], ["O", 0.0231, 0.0092, 0.963], ["O", 0.3582, 0.7302, 0.6206], ["Al", 0.9767, 0.4153, 0.8927], ["O", 0.5332, 0.9692, 0.9006], ["Ga", 0.5241, 0.391, 0.8956], ["N", 0.8841, 0.7511, 0.8548], ["O", 0.9998, 0.8109, 0.6714], ["O", 0.3956, 0.7755, 0.8307], ["N", 0.5478, 0.5744, 0.9612], ["Al", 0.4328, 0.3082, 0.7541], ["O", 0.8244, 0.6868, 0.6229], ["O", 0.8547, 0.7237, 0.9609], ["Al", 0.6601, 0.2876, 0.7876], ["O", 0.1235, 0.7526, 0.8013], ["O", 0.3273, 0.8265, 0.6658], ["Al", 0.1532, 0.4399, 0.6464], ["O", 0.7353, 0.1095, 0.8635], ["O", 0.49, 0.0556, 0.8552], ["O", 0.3232, 0.2192, 0.7261], ["N", 0.0635, 0.5168, 0.6297], ["O", 0.5094, 0.0215, 0.6247], ["O", 0.8316, 0.9277, 0.6758], ["O", 0.5747, 0.7997, 0.8634], ["O", 0.1892, 0.3086, 0.9651], ["O", 0.1338, 0.0648, 0.7715], ["Al", 0.3194, 0.1741, 0.6887], ["O", 0.4135, 0.3399, 0.6696], ["Al", 0.0245, 0.8561, 0.9478], ["Al", 0.4671, 0.151, 0.638], ["O", 0.3811, 0.6205, 0.7658], ["O", 0.9472, 0.013, 0.8779], ["Al", 0.8441, 0.3253, 0.9451], ["O", 0.7541, 0.1982, 0.7742], ["N", 0.134, 0.1967, 0.9176], ["O", 0.5555, 0.8289, 0.6698], ["O", 0.7018, 0.8718, 0.9626], ["O", 0.6656, 0.0083, 0.8148], ["O", 0.4939, 0.5823, 0.8161], ["Al", 0.8354, 0.9887, 0.64], ["Al", 0.4208, 0.581, 0.9392], ["N", 0.2099, 0.021, 0.8195], ["O", 0.353, 0.8019, 0.7169], ["O", 0.1458, 0.1232, 0.6743], ["O", 0.7692, 0.0067, 0.9129], ["Al", 0.2105, 0.387, 0.895], ["O", 0.5452, 0.4904, 0.7524], ["O", 0.2724, 0.114, 0.8767], ["Al", 0.6218, 0.8464, 0.8986], ["Al", 0.1161, 0.0605, 0.894], ["Al", 0.9905, 0.8243, 0.6364], ["O", 0.6682, 0.4662, 0.8727], ["O", 0.937, 0.294, 0.8228], ["O", 0.2357, 0.9909, 0.7043]]}, "structure_after_r2scan": {"lattice_angstrom": [[9.567, 5.524, 0.0], [-9.567, 5.524, 0.0], [0.0, 0.0, 47.847]], "sites_fractional": [["Ga", 0.004, 0.4994, 0.59], ["Ga", 0.1643, 0.8326, 0.5836], ["Ga", 0.9947, 0.9961, 0.5859], ["Ga", 0.1611, 0.3286, 0.5864], ["Ga", 0.335, 0.6738, 0.5848], ["Ga", 0.33, 0.1637, 0.5885], ["Ga", 0.4912, 0.4942, 0.585], ["Ga", 0.6675, 0.8316, 0.5846], ["Ga", 0.5013, 0.0041, 0.5868], ["Ga", 0.665, 0.3352, 0.5872], ["Ga", 0.8311, 0.6629, 0.584], ["Ga", 0.8289, 0.1602, 0.5896], ["N", 0.1649, 0.6652, 0.5722], ["N", 0.3338, 0.9992, 0.573], ["N", 0.164, 0.1647, 0.5732], ["N", 0.3261, 0.4998, 0.5736], ["N", 0.5048, 0.8388, 0.5727], ["N", 0.495, 0.3311, 0.5726], ["N", 0.6618, 0.6613, 0.5723], ["N", 0.8311, 0.9985, 0.5723], ["N", 0.668, 0.1682, 0.5739], ["N", 0.8367, 0.4983, 0.5741], ["N", 0.9965, 0.8316, 0.5716], ["N", 0.9946, 0.3289, 0.5747], ["Ga", 0.1654, 0.6655, 0.532], ["Ga", 0.3342, 0.0008, 0.5322], ["Ga", 0.167, 0.1665, 0.5325], ["Ga", 0.3318, 0.4996, 0.5322], ["Ga", 0.5011, 0.835, 0.5319], ["Ga", 0.4992, 0.3324, 0.5324], ["Ga", 0.666, 0.666, 0.5316], ["Ga", 0.8336, 0.0009, 0.5321], ["Ga", 0.6676, 0.1669, 0.533], ["Ga", 0.8343, 0.4989, 0.5329], ["Ga", 0.9995, 0.8337, 0.5314], ["Ga", 0.9985, 0.3326, 0.5334], ["N", 0.0, 0.5, 0.5187], ["N", 0.1667, 0.8333, 0.5187], ["N", 0.0, 0.0, 0.5187], ["N", 0.1667, 0.3333, 0.5187], ["N", 0.3333, 0.6667, 0.5187], ["N", 0.3333, 0.1667, 0.5187], ["N", 0.5, 0.5, 0.5187], ["N", 0.6667, 0.8333, 0.5187], ["N", 0.5, 0.0, 0.5187], ["N", 0.6667, 0.3333, 0.5187], ["N", 0.8333, 0.6667, 0.5187], ["N", 0.8333, 0.1667, 0.5187], ["Ga", 0.0, 0.5, 0.4778], ["Ga", 0.1667, 0.8333, 0.4778], ["Ga", 0.0, 0.0, 0.4778], ["Ga", 0.1667, 0.3333, 0.4778], ["Ga", 0.3333, 0.6667, 0.4778], ["Ga", 0.3333, 0.1667, 0.4778], ["Ga", 0.5, 0.5, 0.4778], ["Ga", 0.6667, 0.8333, 0.4778], ["Ga", 0.5, 0.0, 0.4778], ["Ga", 0.6667, 0.3333, 0.4778], ["Ga", 0.8333, 0.6667, 0.4778], ["Ga", 0.8333, 0.1667, 0.4778], ["N", 0.1667, 0.6667, 0.4645], ["N", 0.3333, 1.0, 0.4645], ["N", 0.1667, 0.1667, 0.4645], ["N", 0.3333, 0.5, 0.4645], ["N", 0.5, 0.8333, 0.4645], ["N", 0.5, 0.3333, 0.4645], ["N", 0.6667, 0.6667, 0.4645], ["N", 0.8333, 1.0, 0.4645], ["N", 0.6667, 0.1667, 0.4645], ["N", 0.8333, 0.5, 0.4645], ["N", 0.0, 0.8333, 0.4645], ["N", 1.0, 0.3333, 0.4645], ["Ga", 0.1667, 0.6667, 0.4236], ["Ga", 0.3333, 1.0, 0.4236], ["Ga", 0.1667, 0.1667, 0.4236], ["Ga", 0.3333, 0.5, 0.4236], ["Ga", 0.5, 0.8333, 0.4236], ["Ga", 0.5, 0.3333, 0.4236], ["Ga", 0.6667, 0.6667, 0.4236], ["Ga", 0.8333, 1.0, 0.4236], ["Ga", 0.6667, 0.1667, 0.4236], ["Ga", 0.8333, 0.5, 0.4236], ["Ga", 0.0, 0.8333, 0.4236], ["Ga", 1.0, 0.3333, 0.4236], ["N", 0.0, 0.5, 0.4102], ["N", 0.1667, 0.8333, 0.4102], ["N", 0.0, 0.0, 0.4102], ["N", 0.1667, 0.3333, 0.4102], ["N", 0.3333, 0.6667, 0.4102], ["N", 0.3333, 0.1667, 0.4102], ["N", 0.5, 0.5, 0.4102], ["N", 0.6667, 0.8333, 0.4102], ["N", 0.5, 0.0, 0.4102], ["N", 0.6667, 0.3333, 0.4102], ["N", 0.8333, 0.6667, 0.4102], ["N", 0.8333, 0.1667, 0.4102], ["Ga", 0.0, 0.5, 0.3693], ["Ga", 0.1667, 0.8333, 0.3693], ["Ga", 0.0, 0.0, 0.3693], ["Ga", 0.1667, 0.3333, 0.3693], ["Ga", 0.3333, 0.6667, 0.3693], ["Ga", 0.3333, 0.1667, 0.3693], ["Ga", 0.5, 0.5, 0.3693], ["Ga", 0.6667, 0.8333, 0.3693], ["Ga", 0.5, 0.0, 0.3693], ["Ga", 0.6667, 0.3333, 0.3693], ["Ga", 0.8333, 0.6667, 0.3693], ["Ga", 0.8333, 0.1667, 0.3693], ["N", 0.1667, 0.6667, 0.3559], ["N", 0.3333, 1.0, 0.3559], ["N", 0.1667, 0.1667, 0.3559], ["N", 0.3333, 0.5, 0.3559], ["N", 0.5, 0.8333, 0.3559], ["N", 0.5, 0.3333, 0.3559], ["N", 0.6667, 0.6667, 0.3559], ["N", 0.8333, 1.0, 0.3559], ["N", 0.6667, 0.1667, 0.3559], ["N", 0.8333, 0.5, 0.3559], ["N", 0.0, 0.8333, 0.3559], ["N", 1.0, 0.3333, 0.3559], ["H", 0.3333, 1.0, 0.3346], ["H", 0.1667, 0.1667, 0.3346], ["H", 0.3333, 0.5, 0.3346], ["H", 0.5, 0.8333, 0.3346], ["H", 0.6667, 0.6667, 0.3346], ["H", 0.6667, 0.1667, 0.3346], ["H", 0.8333, 0.5, 0.3346], ["H", 0.0, 0.8333, 0.3346], ["H", 1.0, 0.3333, 0.3346], ["Ga", 0.9986, 0.4997, 0.9996], ["Ga", 0.167, 0.8349, 0.0004], ["Ga", 0.0012, 0.9986, 0.0024], ["Ga", 0.1727, 0.3336, 0.0024], ["Ga", 0.3297, 0.6576, 0.9996], ["Ga", 0.3369, 0.1693, 0.9996], ["Ga", 0.5095, 0.5105, 0.998], ["Ga", 0.6692, 0.8357, 0.0013], ["Ga", 0.5001, 0.9968, 0.9967], ["Ga", 0.6672, 0.3313, 0.0003], ["Ga", 0.8362, 0.6725, 0.9999], ["Ga", 0.8387, 0.1683, 0.0005], ["N", 0.1665, 0.6654, 0.0126], ["N", 0.338, 0.0025, 0.0122], ["N", 0.1707, 0.1644, 0.0144], ["N", 0.3384, 0.4994, 0.014], ["N", 0.4963, 0.8297, 0.0119], ["N", 0.5032, 0.3376, 0.0123], ["N", 0.6734, 0.6726, 0.0145], ["N", 0.8361, 0.0022, 0.0146], ["N", 0.6671, 0.1633, 0.013], ["N", 0.8331, 0.5018, 0.0122], ["N", 0.0012, 0.8333, 0.0148], ["N", 0.0047, 0.3371, 0.0136], ["Ga", 0.1667, 0.6663, 0.0539], ["Ga", 0.3347, 0.0008, 0.0535], ["Ga", 0.1677, 0.1661, 0.0548], ["Ga", 0.3349, 0.5005, 0.0544], ["Ga", 0.4991, 0.8332, 0.0535], ["Ga", 0.5003, 0.3345, 0.0536], ["Ga", 0.6675, 0.6672, 0.0545], ["Ga", 0.8336, 0.0003, 0.0548], ["Ga", 0.6661, 0.1654, 0.0538], ["Ga", 0.8332, 0.5006, 0.0539], ["Ga", 0.9997, 0.8329, 0.0549], ["Ga", 0.0004, 0.3339, 0.0544], ["N", 0.0, 0.5, 0.0677], ["N", 0.1667, 0.8333, 0.0677], ["N", 0.0, 0.0, 0.0677], ["N", 0.1667, 0.3333, 0.0677], ["N", 0.3333, 0.6667, 0.0677], ["N", 0.3333, 0.1667, 0.0677], ["N", 0.5, 0.5, 0.0677], ["N", 0.6667, 0.8333, 0.0677], ["N", 0.5, 0.0, 0.0677], ["N", 0.6667, 0.3333, 0.0677], ["N", 0.8333, 0.6667, 0.0677], ["N", 0.8333, 0.1667, 0.0677], ["Ga", 0.0, 0.5, 0.1086], ["Ga", 0.1667, 0.8333, 0.1086], ["Ga", 0.0, 0.0, 0.1086], ["Ga", 0.1667, 0.3333, 0.1086], ["Ga", 0.3333, 0.6667, 0.1086], ["Ga", 0.3333, 0.1667, 0.1086], ["Ga", 0.5, 0.5, 0.1086], ["Ga", 0.6667, 0.8333, 0.1086], ["Ga", 0.5, 0.0, 0.1086], ["Ga", 0.6667, 0.3333, 0.1086], ["Ga", 0.8333, 0.6667, 0.1086], ["Ga", 0.8333, 0.1667, 0.1086], ["N", 0.1667, 0.6667, 0.1219], ["N", 0.3333, 1.0, 0.1219], ["N", 0.1667, 0.1667, 0.1219], ["N", 0.3333, 0.5, 0.1219], ["N", 0.5, 0.8333, 0.1219], ["N", 0.5, 0.3333, 0.1219], ["N", 0.6667, 0.6667, 0.1219], ["N", 0.8333, 1.0, 0.1219], ["N", 0.6667, 0.1667, 0.1219], ["N", 0.8333, 0.5, 0.1219], ["N", 0.0, 0.8333, 0.1219], ["N", 1.0, 0.3333, 0.1219], ["Ga", 0.1667, 0.6667, 0.1628], ["Ga", 0.3333, 1.0, 0.1628], ["Ga", 0.1667, 0.1667, 0.1628], ["Ga", 0.3333, 0.5, 0.1628], ["Ga", 0.5, 0.8333, 0.1628], ["Ga", 0.5, 0.3333, 0.1628], ["Ga", 0.6667, 0.6667, 0.1628], ["Ga", 0.8333, 1.0, 0.1628], ["Ga", 0.6667, 0.1667, 0.1628], ["Ga", 0.8333, 0.5, 0.1628], ["Ga", 0.0, 0.8333, 0.1628], ["Ga", 1.0, 0.3333, 0.1628], ["N", 0.0, 0.5, 0.1762], ["N", 0.1667, 0.8333, 0.1762], ["N", 0.0, 0.0, 0.1762], ["N", 0.1667, 0.3333, 0.1762], ["N", 0.3333, 0.6667, 0.1762], ["N", 0.3333, 0.1667, 0.1762], ["N", 0.5, 0.5, 0.1762], ["N", 0.6667, 0.8333, 0.1762], ["N", 0.5, 0.0, 0.1762], ["N", 0.6667, 0.3333, 0.1762], ["N", 0.8333, 0.6667, 0.1762], ["N", 0.8333, 0.1667, 0.1762], ["Ga", 0.0, 0.5, 0.2171], ["Ga", 0.1667, 0.8333, 0.2171], ["Ga", 0.0, 0.0, 0.2171], ["Ga", 0.1667, 0.3333, 0.2171], ["Ga", 0.3333, 0.6667, 0.2171], ["Ga", 0.3333, 0.1667, 0.2171], ["Ga", 0.5, 0.5, 0.2171], ["Ga", 0.6667, 0.8333, 0.2171], ["Ga", 0.5, 0.0, 0.2171], ["Ga", 0.6667, 0.3333, 0.2171], ["Ga", 0.8333, 0.6667, 0.2171], ["Ga", 0.8333, 0.1667, 0.2171], ["N", 0.1667, 0.6667, 0.2305], ["N", 0.3333, 1.0, 0.2305], ["N", 0.1667, 0.1667, 0.2305], ["N", 0.3333, 0.5, 0.2305], ["N", 0.5, 0.8333, 0.2305], ["N", 0.5, 0.3333, 0.2305], ["N", 0.6667, 0.6667, 0.2305], ["N", 0.8333, 1.0, 0.2305], ["N", 0.6667, 0.1667, 0.2305], ["N", 0.8333, 0.5, 0.2305], ["N", 0.0, 0.8333, 0.2305], ["N", 1.0, 0.3333, 0.2305], ["H", 0.3333, 1.0, 0.2518], ["H", 0.1667, 0.1667, 0.2518], ["H", 0.3333, 0.5, 0.2518], ["H", 0.5, 0.8333, 0.2518], ["H", 0.6667, 0.6667, 0.2518], ["H", 0.6667, 0.1667, 0.2518], ["H", 0.8333, 0.5, 0.2518], ["H", 0.0, 0.8333, 0.2518], ["H", 1.0, 0.3333, 0.2518], ["O", 0.5073, 0.2104, 0.9088], ["O", 0.7712, 0.9382, 0.7643], ["Al", 0.8131, 0.5502, 0.8566], ["N", 0.9895, 0.9833, 0.6259], ["O", 0.7801, 0.297, 0.718], ["O", 0.5356, 0.2347, 0.6745], ["Al", 0.1559, 0.1417, 0.6376], ["Al", 0.4022, 0.5015, 0.7862], ["Al", 0.9608, 0.4333, 0.81], ["O", 0.3651, 0.1889, 0.959], ["O", 0.1191, 0.5185, 0.8277], ["O", 0.743, 0.4469, 0.7668], ["O", 0.748, 0.7251, 0.7258], ["Al", 0.165, 0.0381, 0.7378], ["Ga", 0.0891, 0.7442, 0.8917], ["O", 0.9756, 0.4834, 0.9595], ["Ga", 0.1824, 0.6954, 0.6396], ["Al", 0.1392, 0.5815, 0.9409], ["O", 0.4621, 0.7304, 0.9229], ["Al", 0.6703, 0.0016, 0.7774], ["N", 0.2776, 0.5416, 0.6687], ["N", 0.7838, 0.2628, 0.9084], ["Al", 0.3746, 0.7005, 0.6905], ["O", 0.9706, 0.4654, 0.7735], ["N", 0.511, 0.0014, 0.9552], ["Al", 0.8317, 0.346, 0.7516], ["N", 0.0152, 0.8542, 0.9089], ["O", 0.2137, 0.7374, 0.9199], ["Al", 0.4654, 0.8723, 0.6449], ["O", 0.6477, 0.2601, 0.8213], ["Al", 0.1256, 0.898, 0.7849], ["O", 0.4787, 0.1939, 0.7669], ["O", 0.4993, 0.7059, 0.7171], ["Ga", 0.6676, 0.5443, 0.7382], ["Ga", 0.9131, 0.607, 0.7853], ["O", 0.3192, 0.3088, 0.7813], ["Al", 0.5543, 0.4107, 0.6827], ["O", 0.6803, 0.8215, 0.6243], ["Al", 0.4107, 0.5004, 0.6574], ["N", 0.8546, 0.1718, 0.9604], ["Al", 0.2936, 0.0076, 0.8517], ["N", 0.5671, 0.3758, 0.7193], ["Al", 0.6951, 0.0139, 0.9461], ["O", 0.1594, 0.3054, 0.6272], ["Al", 0.5102, 0.1721, 0.9448], ["O", 0.1088, 0.4565, 0.9156], ["Al", 0.8619, 0.8636, 0.7502], ["N", 0.3197, 0.1519, 0.6277], ["O", 0.2729, 0.4793, 0.8647], ["Al", 0.4102, 0.6242, 0.8456], ["Al", 0.4137, 0.7378, 0.7459], ["O", 0.6339, 0.3304, 0.624], ["O", 0.9923, 0.9572, 0.7241], ["N", 0.1718, 0.81, 0.8568], ["O", 0.8214, 0.1193, 0.6269], ["O", 0.4789, 0.0553, 0.7174], ["Al", 0.8533, 0.8128, 0.8867], ["O", 0.6703, 0.3033, 0.9613], ["Ga", 0.0338, 0.847, 0.8387], ["Al", 0.5211, 0.9127, 0.844], ["Al", 0.6506, 0.7571, 0.6941], ["O", 0.4931, 0.5308, 0.6231], ["Al", 0.3963, 0.8514, 0.9277], ["O", 0.1399, 0.2464, 0.8237], ["O", 0.7024, 0.7414, 0.9093], ["N", 0.011, 0.2869, 0.8749], ["Al", 0.1924, 0.7033, 0.8288], ["O", 0.9473, 0.5493, 0.8817], ["Al", 0.5992, 0.1313, 0.888], ["Al", 0.1053, 0.3554, 0.8421], ["Al", 0.8602, 0.1158, 0.8845], ["O", 0.139, 0.8278, 0.9633], ["Al", 0.1871, 0.1633, 0.8007], ["Al", 0.9825, 0.9421, 0.6874], ["Al", 0.429, 0.0239, 0.7535], ["O", 0.1257, 0.8073, 0.6218], ["O", 0.4958, 0.9126, 0.7626], ["N", 0.3705, 0.4119, 0.9143], ["Al", 0.663, 0.6571, 0.6364], ["O", 0.2834, 0.6018, 0.9613], ["O", 0.2447, 0.9427, 0.755], ["Al", 0.3184, 0.9134, 0.701], ["O", 0.8699, 0.5221, 0.8216], ["Al", 0.6926, 0.7141, 0.9469], ["Al", 0.2761, 0.2628, 0.9392], ["Al", 0.0122, 0.1579, 0.9489], ["Al", 0.6073, 0.2344, 0.7086], ["Al", 0.7319, 0.167, 0.8289], ["O", 0.9329, 0.7729, 0.7717], ["N", 0.6015, 0.5942, 0.6722], ["O", 0.0069, 0.0026, 0.963], ["O", 0.3537, 0.7417, 0.6212], ["Al", 0.9509, 0.3951, 0.8924], ["O", 0.5089, 0.9527, 0.901], ["Ga", 0.5045, 0.3762, 0.8958], ["N", 0.8623, 0.7337, 0.8543], ["O", 0.9934, 0.8076, 0.6721], ["O", 0.3699, 0.7568, 0.8312], ["N", 0.5366, 0.5659, 0.9611], ["Al", 0.4253, 0.318, 0.751], ["O", 0.8223, 0.6775, 0.6233], ["O", 0.8441, 0.7172, 0.9611], ["Al", 0.6321, 0.281, 0.787], ["O", 0.1059, 0.7362, 0.7998], ["O", 0.312, 0.8295, 0.668], ["Al", 0.1356, 0.4305, 0.646], ["O", 0.711, 0.0938, 0.8634], ["O", 0.467, 0.0388, 0.855], ["O", 0.279, 0.2165, 0.728], ["N", 0.0553, 0.5133, 0.6284], ["O", 0.5068, 0.0286, 0.6275], ["O", 0.8101, 0.91, 0.6766], ["O", 0.5512, 0.7849, 0.8638], ["O", 0.1745, 0.2984, 0.9647], ["O", 0.0982, 0.0427, 0.7721], ["Al", 0.2745, 0.1828, 0.6916], ["O", 0.3744, 0.3419, 0.6738], ["Al", 0.0118, 0.8522, 0.9475], ["Al", 0.4937, 0.1842, 0.6383], ["O", 0.3456, 0.6035, 0.769], ["O", 0.9248, 0.9949, 0.8775], ["Al", 0.8263, 0.3159, 0.945], ["O", 0.7204, 0.189, 0.7716], ["N", 0.1155, 0.1826, 0.9172], ["O", 0.5368, 0.8196, 0.6715], ["O", 0.69, 0.8642, 0.9625], ["O", 0.6361, 0.9956, 0.814], ["O", 0.4602, 0.5566, 0.8194], ["Al", 0.8248, 0.9758, 0.6402], ["Al", 0.4061, 0.5656, 0.9391], ["N", 0.1878, 0.0032, 0.8188], ["O", 0.3098, 0.7663, 0.7188], ["O", 0.1107, 0.1185, 0.6744], ["O", 0.7479, 0.9931, 0.9124], ["Al", 0.1847, 0.365, 0.8951], ["O", 0.5279, 0.499, 0.7628], ["O", 0.2474, 0.0932, 0.8763], ["Al", 0.5993, 0.8322, 0.8988], ["Al", 0.0934, 0.0437, 0.8936], ["Al", 0.9856, 0.8171, 0.6368], ["O", 0.6481, 0.4495, 0.8728], ["O", 0.9075, 0.2696, 0.8218], ["O", 0.2312, 0.0073, 0.7014]]}, "definitions": "The barrier for holes is the channel's valence edge less the insulator's, and that for electrons is the insulator's conduction edge less the channel's. By our own rule, the glass's valence edge passes over one filled level for every 20 anions, which in oxides usually puts it 0.2 to 0.7 eV under the highest, and with nitrogen can put it further. Its conduction edge passes over up to as many empty levels that are spread over fewer than ten atoms.", "run_times": ["r²SCAN and HSE06 on the channel's crystal (4 atoms): 11 s on 16 vCPUs (Intel Xeon).", "melt, quench and vibrations of the glass with PET-MAD, 6 runs (123 atoms): 2,858 to 3,251 s each on 4 vCPUs (AMD EPYC).", "r²SCAN relaxation of the glass in the DFT code, 6 runs (123 atoms): 129 to 983 s each on 16 vCPUs (Intel Xeon).", "levels of the glass in the DFT code, once with HSE06 and twice with dielectric-dependent PBE0, 6 runs (123 atoms): 217 to 362 s each on 16 vCPUs (Intel Xeon).", "melt and quench of the insulator on the channel with PET-MAD, 10 runs (311 atoms): 717 to 1,972 s each on 16 vCPUs (AMD EPYC, Intel Xeon).", "r²SCAN relaxation of the stack in the DFT code, 10 runs (401 atoms): 360 to 924 s each on 16 vCPUs (Intel Xeon)."]}